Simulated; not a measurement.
{"formula": "Na5Zr2F13", "space_group": "C2/m", "property": "relaxed structure and formation energy", "method": {"name": "r²SCAN", "program": "dft", "known_error": "On oxides and halides in our tests, it missed measured formation enthalpies by 0.07 eV per atom and volumes by 1% on average. Its competing phases and elements may have used any of our builds. Put on one zero, their energies agreed within 0.13 meV per atom in nine of ten, but about one magnetic run in fifty ended in another state."}, "notes": ["A learned potential took the relaxation's first steps, and DFT finished it. No distortion of lower symmetry was looked for, except any that an order of spins or orbitals brings, so the crystal may be unstable against one.", "The hull is built from a list of measured and predicted phases of these elements, in the same method. Most of those were relaxed by a learned potential and then loosely by DFT, which in a few left the potential's cell as it was.", "In our tests the cohesive energies of 22 transition metals missed by 0.4 eV per atom on average, and a compound carries its elements' errors in proportion.", "A label such as Na1 counts that element's sites, in the structure's order.", "The formation energy is relative to bcc Na, ω-Zr (lower in r²SCAN than its usual form) and F₂ molecules.", "The relaxed crystal is itself among the listed phases, one from the Materials Project.", "The gap of a halide in r²SCAN is typically 25 to 35% too narrow, by our tests."], "caution": "Some of these results are doubtful; see the notes after them.", "structure": {"cell": {"a": 11.559, "b": 5.485, "c": 8.403, "beta": 97.22}, "sites": [["Na", "2a", 0, 0, 0], ["Na", "4i", 0.1642, 0, 0.4278], ["Na", "4i", 0.2778, 0, 0.8454], ["Zr", "4i", 0.4266, 0, 0.255], ["F", "2d", 0, 0.5, 0.5], ["F", "8j", 0.0623, 0.261, 0.249], ["F", "8j", 0.134, 0.2729, 0.9312], ["F", "8j", 0.1821, 0.2616, 0.6431]], "relaxed_in": "r²SCAN", "before_relaxation": {"source": "a calculated one from the Materials Project", "space_group": "C2/m", "cell": {"a": 11.519, "b": 5.465, "c": 8.377, "beta": 97.25}, "sites": [["Na", "2a", 0, 0, 0], ["Na", "4i", 0.1644, 0, 0.4283], ["Na", "4i", 0.2781, 0, 0.8456], ["Zr", "4i", 0.4264, 0, 0.2547], ["F", "2d", 0, 0.5, 0.5], ["F", "8j", 0.0628, 0.26, 0.2493], ["F", "8j", 0.1342, 0.2718, 0.9322], ["F", "8j", 0.1827, 0.2607, 0.643]]}}, "values": {"formation_energy_eV_per_atom": -3.587, "energy_above_hull_meV_per_atom": 0, "cohesive_energy_eV_per_atom": 5.0, "band_gap_eV": 7.04, "gap_is_direct": false, "least_direct_gap_eV": 7.05, "density_g_per_cm3": 3.42, "volume_Å3_per_atom": 13.21, "magnetic_order": "none", "dimensions_of_bonding": 3, "is_polar": false, "nearest_neighbours_Å": {"Zr–F": 2.05, "Na–F": 2.28}, "neighbours": {"Na1": "8 F (4 at 2.28 and 4 at 2.56 Å) [distorted NaF₈ cube]", "Na2": "6 F (2 at 2.29, 2 at 2.30 and 2 at 2.34 Å) [distorted NaF₆ trigonal prism]", "Na3": "8 F at 2.37 to 2.48 Å [NaF₈ cube]", "Zr": "7 F (4 at 2.05, 2 at 2.07 and 1 at 2.13 Å)", "F1": "2 Zr at 2.13 Å (180° apart)", "F2, F3 and F4": "1 Zr at 2.05 to 2.07 Å and 3 Na at 2.28 to 2.56 Å"}, "shortest_distances_of_other_pairs_Å": {"Na–Na": 3.51, "Na–Zr": 3.52}, "lowest_mixture_of_other_formulas": [{"formula": "Na2ZrF6", "space_group": "P2_1/c", "share_of_atoms": 0.9, "formation_energy_eV_per_atom": -3.644, "structure_is_from": "the Materials Project"}, {"formula": "NaF", "space_group": "Fm-3m", "share_of_atoms": 0.1, "formation_energy_eV_per_atom": -2.951, "structure_is_from": "the Materials Project"}], "energy_above_that_mixture_meV_per_atom": -13}, "measured": ["Measured: volume 13.34 Å³/atom (diffraction)."], "notes_on_the_results": {"notes": ["Through their 8 F, Na1 and Na3 each share edges with 8 Na and 4 Zr. Through its 6 F, Na2 shares edges with 6 Na and 1 Zr, and corners with 4 Zr. Through its 7 F, Zr shares edges with 7 Na, and corners with 4 Na and 1 Zr.", "Learned potentials relaxed some other structures of this formula and put them higher, and DFT didn't calculate them, so one may still be lower.", "No moments survive from a start with parallel spins.", "The band gap is indirect, from the zone-boundary point k = (1, 0, −0.5) to Γ. The least direct gap lies at Γ. Here k is in the reciprocal axes of the conventional cell."]}, "run_times": {"relaxation_and_ground_state": ["r²SCAN single point (20 atoms, 36 k-points, spin-polarised): 6 s on 4 vCPUs (AMD EPYC 9R45).", "r²SCAN single point (20 atoms, 180 k-points): 11 s on 16 vCPUs (Intel Xeon).", "r²SCAN relaxation (20 atoms, 36 k-points, 5 steps): 6 s on 16 vCPUs (Intel Xeon).", "r²SCAN single point with band energies (20 atoms, 36 k-points, bands at 87 k-points): 9 s on 16 vCPUs (Intel Xeon).", "r²SCAN single point with band energies (20 atoms, 36 k-points, bands at 36 k-points): 12 s on 4 vCPUs (Intel Xeon 6975P-C).", "Together these used 8.1 vCPU-minutes."]}}